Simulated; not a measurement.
{"property": "capture of carriers at a defect's level", "host": "4H-SiC", "formula": "SiC", "space_group": "P6_3mc", "defect": "F on a site of C next to a vacancy of Si", "symbol": "F_C–v_Si", "level": "(+1/0)", "lies_on": "the hexagonal site of Si and the quasi-cubic site of C", "series": ["Capture at the levels of F_C–v_Si in 4H-SiC", "Capture at the (+1/0) level of F_C in 4H-SiC, alone and with a neighbouring defect", "Capture at the (+1/0) level of v_Si in 4H-SiC, alone and with a neighbouring defect"], "method": "Every value is calculated by DFT, and not measured, in our plane-wave PAW DFT code. Each is under its method's name: the screened hybrid HSE06; DD-r²SCAN, which is r²SCAN with a share of 1/ε∞ = 0.151 of unscreened exact exchange; the middle-range hybrid HISS; or plain r²SCAN, whose gap is too narrow. The cell has 160 sites, on r²SCAN's lattice, with a shifted 2×2×2 k-mesh and smooth cutoffs centred on 510 eV (HSE06 and HISS) and 570 eV (DD-r²SCAN and r²SCAN). Each charge's start came from a search of many sites, shapes and spins in r²SCAN and HSE06, on an earlier build. HSE06 relaxed those starts. To find two states that a downhill path joins, one charge's structure is then given the other charge and relaxed. Each method relaxed both states at those spins, and followed each along the line through the minima, with closed shells kept unpolarised. Lower electronic states were searched for at both minima's structures, and not at the other points. The points take a looser SCF tolerance than the default, which moved a test's energy by under 0.2 meV. Where the carrier leaves its orbital on the defect, the difference of the two curves is extended as a straight line. Levels have Kumagai and Oba's correction (Phys. Rev. B 89, 195205), and count from that method's own band edges. The ions beyond the cell are added, as a second vibration that a point charge displaces, to the relaxation energies, Huang–Rhys factors, light, barriers and cross-sections. Cross-sections follow Alkauskas, Yan and Van de Walle (Phys. Rev. B 90, 075202), on each method's anharmonic curves. All take HSE06's electron–phonon coupling with the bands within 26 meV of the edge, uncorrected for the cell's charge, and a point charge's Sommerfeld factor at HSE06's harmonic mean mass. That analysis is by our own code. There is no spin–orbit coupling, dispersion term, vibrational entropy or narrowing of the gap by vibrations.", "lab_check": {"result": "This kind missed most of the marks that were set before it was compared with measurements. Only its levels passed. The figures are HSE06's, mostly for Si, Ge and GaN, and no gate oxide or silicon nitride was checked.", "levels": "Passed in HSE06 and DD-r²SCAN, and missed in the other two. 55 of 57 were found, and missed by 0.13 eV on average (10% of the gap), and by up to 0.67. DD-r²SCAN's missed by 0.13, HISS's by 0.18 and r²SCAN's by 0.28. Differences within a host missed by 0.14 eV, which is 90% of their mean size, though those over 0.2 eV had the right sign in 93% of pairs. The only three in oxides (Ga₂O₃ and ZnO) were all about 0.4 eV too shallow (34 to 71% of their depth). HSE06's gaps of GaN and AlN are 8% too narrow, and the other hybrids' 5 to 16% too wide. Oxides' gaps may be further off.", "relaxation_energies": "Missed. 20 were too large by 0.17 eV on average (53% of the measured mean), as an offset and not a factor, and the other hybrids' were larger still. In GaN about 0.07 eV of that comes from how the measured ones are defined. Changes within a host were good to 28%, and those over 0.1 eV had the right sign in 96% of pairs. Ten phonon energies were 37% too low, largely as they leave out the ions beyond the cell.", "light": "Missed. All 16 energies were too low, by 0.45 eV on average (17%; DD-r²SCAN's missed by 12% and HISS's by 11%) and by up to 1.3 in ZnO, though changes over 0.2 eV within a host all had the right sign. Ten widths in GaN were within 11% on average, but their order was unreliable.", "cross_sections": "Missed badly. 30 of 44 got a value. The 16 that release under three times their relaxation energy were off by a median factor of 10, and by up to 10⁵. The other 14 were off by a median factor of about 6,000, and by up to 10¹⁰ or more, nearly all too low, as were all 7 at attractive centres.", "barriers": "Missed. The cross-sections' own had a value for only 11, which missed by 0.02 eV on average, or as much as their size. Of the 16 classical barriers on the curves, 8 were under 0.1 eV, and the rest were 0.12 to 2.3 eV. So a high barrier or a small cross-section here doesn't show that the real capture is slow."}, "known_error": "A random sample, of 69 levels of 25 defects, was repeated in HSE06 in a cell about twice as large, at one k-point. In gaps over 2 eV the levels moved by 0.3% of the gap on average, the relaxation energies by 1.5% of their mean and the barriers by 5% of theirs. In narrower gaps those were 1.3%, 7% and 27%, the last mostly in a few cases. Cross-sections typically moved under twofold, but at worst by over 10⁵ (in Ge). By the later, fuller set of those repeats, about one in nine distances between the minima, and one in seven Huang–Rhys factors, moved by 10% or more. Searching 26 crossings in all coordinates changed their barriers by about 20% of their mean, and lowered 5 by over 0.1 eV. In a small cell, VASP's HSE06 repeated 172 sums of the two relaxation energies to 0.3% of their mean in the wider gaps, and to 0.5% in the narrower. In one more it ended in another electronic state, and was 55% higher. A barrier that rests on an extended curve is rough. Searching 61 defects again, with three times the random moves, found a lower state at 7 of their 183 stable charges (4%).", "definitions": "Q is the mass-weighted distance along the straight line from the higher charge's minimum (x = 0) to the lower's (x = 1). A charge's relaxation energy is its energy at the other's structure above its own minimum. Its phonon energy is from the cell's curvature along Q about that minimum, and its Huang–Rhys factor counts the phonons in its relaxation. A barrier on the curves is the least classical energy at which the two states meet, with the carrier at its band's edge. Tunnelling or a crossing off the line can make a real activation energy far lower, and a repulsive centre's field adds to it. Marcus's is (released − λ)²/4λ, for the mean relaxation energy λ, where the two are within twofold. A capture is inverted if it releases more than the final charge's relaxation energy. Light's energies are vertical ones, between the level and that band's edge. They're given where they lie in the gap and both charges keep the carrier on the defect, and don't show that it glows. A width is at half height, for a Gaussian. It takes one vibration along the line for all those in the cell, and so is narrower than they would give wherever soft and stiff ones both take part. A cross-section is for direct capture by many phonons alone, into one final structure, and is the coefficient over √(3kT/m), with the density-of-states mass. It leaves out capture through excited or hydrogen-like states, other vibrations, Auger capture and light, so a real one can be far larger. The carrier is taken to be in its band, though many oxides trap holes by themselves. A host's atom between the sites, with an empty site beside it, has sometimes just swung aside by about 1 Å, with its bonds whole. A small v is a vacancy.", "notes_with_values_in_HSE06_unless_they_name_another_method": ["Some of these results are doubtful; see the notes after them."], "band_gap_eV": {"HSE06": 3.14, "DD-r²SCAN": 3.5, "HISS": 3.68, "r²SCAN": 2.61}, "level_above_valence_band_eV": {"HSE06": 1.75, "DD-r²SCAN": 1.91, "HISS": 2.07, "r²SCAN": 1.39}, "distance_between_the_minima_u½Å": {"HSE06": 0.84, "DD-r²SCAN": 0.86, "HISS": 0.89, "r²SCAN": 0.78}, "longest_move_of_an_atom_Å": {"HSE06": 0.06, "DD-r²SCAN": 0.07, "HISS": 0.07, "r²SCAN": 0.06}, "part_of_each_relaxation_energy_from_ions_beyond_the_cell_eV": 0.09, "states": [{"charge": 1, "net_spin_μB": 2, "structure_in_HSE06": "One F lies 0.33 Å from a 4-fold site of C, with 2 Si at 1.88 to 1.89 Å. A 4-fold site of Si is empty, 2.13 Å from the F.", "relaxation_energy_eV": {"HSE06": 0.35, "DD-r²SCAN": 0.36, "HISS": 0.4, "r²SCAN": 0.32}, "phonon_energy_meV": {"HSE06": 53, "DD-r²SCAN": 52, "HISS": 51, "r²SCAN": 55}, "Huang_Rhys_factor": {"HSE06": 5.6, "DD-r²SCAN": 6.0, "HISS": 6.7, "r²SCAN": 4.9}}, {"charge": 0, "net_spin_μB": 1, "structure_in_HSE06": "One F lies 0.33 Å from a 4-fold site of C, with 2 Si at 1.87 to 1.89 Å. A 4-fold site of Si is empty, 2.14 Å from the F.", "relaxation_energy_eV": {"HSE06": 0.36, "DD-r²SCAN": 0.4, "HISS": 0.46, "r²SCAN": 0.32}, "phonon_energy_meV": {"HSE06": 60, "DD-r²SCAN": 61, "HISS": 64, "r²SCAN": 59}, "Huang_Rhys_factor": {"HSE06": 5.3, "DD-r²SCAN": 5.8, "HISS": 6.6, "r²SCAN": 4.6}}], "electron_capture": {"reaction": "F_C–v_Si(+1) + e⁻ → F_C–v_Si(0)", "centre": "attractive", "energy_released_eV": {"HSE06": 1.39, "DD-r²SCAN": 1.6, "HISS": 1.61, "r²SCAN": 1.22}, "barrier_rests_on_an_extended_curve_in": "HSE06, DD-r²SCAN, HISS and r²SCAN", "barrier_on_the_curves_eV": {"r²SCAN": "0.6 to 1.0, by where the extension begins"}, "Marcus's_barrier_eV": {"HSE06": 0.76, "DD-r²SCAN": 0.98, "HISS": 0.81, "r²SCAN": 0.65}, "emitted_light_eV": {"HSE06": 1.03, "DD-r²SCAN": 1.2, "HISS": 1.15, "r²SCAN": 0.9}, "its_width_at_0_K_eV": {"DD-r²SCAN": 0.4, "HISS": 0.45}, "absorbed_light_that_frees_the_carrier_eV": {"HSE06": 1.74, "DD-r²SCAN": 1.96, "HISS": 2.01, "r²SCAN": 1.53}, "doubts_on_the_cross_section": "In HSE06 the capture releases over three times its relaxation energy, where one vibration gives far too little, and other routes usually take over. An attractive centre often captures much faster through its hydrogen-like states.", "direct_multiphonon_cross_section_at_300_K_cm²": {"HSE06": 3.4e-19, "DD-r²SCAN": 3e-20, "HISS": 4.7e-19}, "its_range_among_the_hybrids_in_decades": 1.2, "in_HSE06": {"coupling_eV_per_u½Å": 0.015, "coupling_taken_at": "F_C–v_Si(0)", "Sommerfeld_factor_at_300_K": 9.5, "coefficient_at_300_K_cm³_per_s": 6.6e-12, "cross_section_cm²": {"150 K": 3.1e-19, "450 K": 6.4e-19}, "its_activation_energy_near_300_K_eV": 0.03}}, "hole_capture": {"reaction": "F_C–v_Si(0) + h⁺ → F_C–v_Si(+1)", "centre": "neutral", "energy_released_eV": {"HSE06": 1.75, "DD-r²SCAN": 1.91, "HISS": 2.07, "r²SCAN": 1.39}, "Marcus's_barrier_eV": {"HSE06": 1.37, "DD-r²SCAN": 1.54, "HISS": 1.56, "r²SCAN": 0.91}, "emitted_light_eV": {"HSE06": 1.4, "DD-r²SCAN": 1.54, "HISS": 1.67, "r²SCAN": 1.07}, "its_width_at_0_K_eV": {"HSE06": 0.37, "DD-r²SCAN": 0.38, "HISS": 0.4, "r²SCAN": 0.36}, "absorbed_light_that_frees_the_carrier_eV": {"HSE06": 2.11, "DD-r²SCAN": 2.3, "HISS": 2.53, "r²SCAN": 1.7}, "doubts_on_the_cross_section": "In HSE06 the capture releases over three times its relaxation energy, where one vibration gives far too little, and other routes usually take over.", "direct_multiphonon_cross_section_at_300_K_cm²": {"HSE06": 2.1e-23, "DD-r²SCAN": 1.7e-24, "HISS": "under 1e-24", "r²SCAN": 3.9e-21}, "in_HSE06": {"coupling_eV_per_u½Å": 0.019, "coupling_taken_at": "F_C–v_Si(0)", "Sommerfeld_factor_at_300_K": 1.0, "coefficient_at_300_K_cm³_per_s": 1.9e-16, "cross_section_cm²": {"150 K": 1.4e-23, "450 K": 5.6e-23}, "its_activation_energy_near_300_K_eV": 0.04}}, "agreement_between_methods": {"the_level_lies": {"in the gap's upper half": "HSE06, DD-r²SCAN, HISS and r²SCAN"}, "the_lower_barrier_on_the_curves_is": {"the electron's": "HSE06, DD-r²SCAN and HISS"}, "the_electron's_capture_is": {"inverted": "HSE06, DD-r²SCAN, HISS and r²SCAN"}, "the_hole's_capture_is": {"inverted": "HSE06, DD-r²SCAN, HISS and r²SCAN"}, "range_of_λ_among_the_hybrids_as_percent_of_its_mean": 19}, "atoms_in_HSE06": {"orbital_that_takes_the_carrier": "By Löwdin's projections at x = 0.5 and one k-point, which can make like atoms differ, it has 36% on C3 (mostly p) and 34% on C1 (mostly p), and 5% on the half of the atoms that is furthest from the defect.", "bonds_and_near_distances_that_change_most_Å_from_+1_to_0": ["Si6–C1 1.831 → 1.783", "Si3–C3 1.826 → 1.778", "Si7–C3 1.832 → 1.787", "C2–F1 3.457 → 3.497", "Si4–C1 1.828 → 1.795", "Si5–C1 1.832 → 1.802", "Si8–C3 1.832 → 1.805", "C3–F1 3.268 → 3.242", "C1–F1 3.449 → 3.423"], "shortest_distances_between_a_vacancy's_neighbours_Å": ["C–F 3.27 → 3.24 (3.09 in the perfect crystal)", "C–C 3.28 → 3.30 (3.08 in the perfect crystal)", "C–C 3.30 → 3.28 (3.09 in the perfect crystal)", "C–C 3.30 → 3.32 (3.09 in the perfect crystal)", "C–F 3.45 → 3.42 (3.08 in the perfect crystal)", "C–F 3.46 → 3.50 (3.08 in the perfect crystal)"], "columns": "atom | place at x = 0, in Å from the defect's middle | move to x = 1, in Å | moments at x = 0 and 1, in μB | Bader charges likewise", "nearest_atoms": ["F1 | 0.90 -0.52 -0.24 | -0.01 -0.01 -0.01 | 0.00 0.00 | -0.94 -0.94", "Si1 | 2.32 0.58 0.32 | -0.01 0.01 0.01 | 0.00 0.00 | 2.91 2.90", "Si2 | 0.66 -2.30 0.32 | 0.00 0.01 0.01 | 0.00 0.00 | 2.91 2.91", "C1 | -0.91 2.41 -0.43 | 0.01 -0.04 -0.01 | 0.42 0.06 | -2.42 -2.73", "C2 | -2.55 -0.42 -0.43 | -0.04 -0.03 -0.02 | 0.43 0.54 | -2.41 -2.30", "C3 | -0.90 0.52 2.28 | 0.00 -0.03 -0.04 | 0.45 0.05 | -2.40 -2.74", "Si3 | 0.62 -0.36 2.76 | -0.04 0.01 0.00 | 0.05 0.01 | 2.88 2.87", "Si4 | 0.61 3.17 0.26 | -0.04 -0.02 -0.03 | 0.04 0.01 | 2.87 2.86", "Si5 | -2.44 3.16 0.25 | 0.05 -0.02 -0.02 | 0.03 0.01 | 2.87 2.86", "Si7 | -2.44 -0.36 2.74 | 0.04 0.01 0.01 | 0.04 0.00 | 2.88 2.87", "Si8 | -0.91 2.29 2.75 | 0.00 -0.06 -0.02 | 0.04 0.01 | 2.88 2.87"]}, "curves_in_HSE06": {"columns": "x | Q in u½Å | the cell's energy in eV above its own minimum, of F_C–v_Si(+1) | of F_C–v_Si(0). Brackets mark a point that the curve leaves out, as one charge's electrons are changing their state there or before it, and a dash one that wasn't obtained.", "points": ["-3.33 | -2.79 | 2.601 | –", "-2.47 | -2.07 | 1.412 | –", "-1.62 | -1.36 | 0.601 | (1.245)", "-0.75 | -0.63 | 0.130 | (0.533)", "0.00 | 0.00 | 0.000 | (0.274)", "0.25 | 0.21 | 0.015 | 0.161", "0.50 | 0.42 | 0.063 | 0.073", "0.75 | 0.63 | 0.143 | 0.018", "1.00 | 0.84 | 0.260 | 0.000", "1.69 | 1.42 | 0.776 | 0.148", "2.38 | 2.00 | 1.598 | 0.610", "3.07 | 2.58 | 2.734 | 1.408", "3.79 | 3.18 | 4.243 | 2.606"]}, "host_crystal": {"primitive_cell_Å": ["3.0779 0.0000 0.0000", "-1.5390 2.6655 0.0000", "0.0000 0.0000 10.0772"], "supercell_matrix": [[0, 4, 0], [2, -1, -1], [-5, -2, 0]], "nearest_image_Å": 12.3, "means_over_directions_in_r²SCAN": {"optical_permittivity": 6.64, "static_permittivity": 10.0, "mean_longitudinal_optical_phonon_meV": 121}, "masses_of_one_band_and_valley_in_HSE06": {"electron": {"density_of_states": 0.35, "harmonic_mean": 0.34}, "hole": {"density_of_states": 1.6, "harmonic_mean": 0.68}}}, "notes_on_the_results": {"notes_with_values_in_HSE06_unless_they_name_another_method": ["This F_C–v_Si(0) lies 0.03 eV above the lowest that was found at that charge, which lies on the hexagonal site of C and the quasi-cubic site of Si. The level between the two charges' lowest states, which needs a change of site, is at 1.72 eV from the valence band's edge.", "In HSE06 and r²SCAN the carrier changes its orbital on the defect between the minima. The curves keep to one orbital, so barriers beyond that change are less sure.", "In r²SCAN the range of the electron's barrier includes an extension from a point at which two orbitals seem to mix, which tends to be too high."]}, "run_times": ["HSE06 relaxation and search for lower electronic states in our DFT code, 3 runs (159 atoms): 33 to 39 s each on one H200.", "HSE06 in our DFT code: both charges' relaxations, the points of both curves, and the searches for lower electronic states (159 atoms): 313 s on one H200.", "HSE06 relaxation of the perfect supercell, and band edges in the primitive cell, in our DFT code (160 atoms): 17 s on one H200.", "HSE06 electron–phonon couplings with the band edges in our DFT code (159 atoms): 199 s on one H200.", "DD-r²SCAN in our DFT code: both charges' relaxations, the points of both curves, and the searches for lower electronic states (159 atoms): 401 s on one H200.", "DD-r²SCAN relaxation of the perfect supercell, and band edges in the primitive cell, in our DFT code (160 atoms): 17 s on one H200.", "HISS in our DFT code: both charges' relaxations, the points of both curves, and the searches for lower electronic states (159 atoms): 328 s on one H200.", "HISS relaxation of the perfect supercell, and band edges in the primitive cell, in our DFT code (160 atoms): 24 s on one H200.", "r²SCAN in our DFT code: both charges' relaxations, the points of both curves, and the searches for lower electronic states (159 atoms): 2,336 s on 32 vCPUs (Intel Xeon).", "r²SCAN relaxation of the perfect supercell, and band edges in the primitive cell, in our DFT code (160 atoms): 28 s on 32 vCPUs (AMD EPYC)."]}